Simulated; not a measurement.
{"formula": "Cs3RuCl6", "space_group": "C2/m", "property": "magnetic ordering temperature, exchange couplings and magnons", "method": {"name": "r²SCAN+rVV10 fit to collinear orders' energies, with a classical Monte Carlo", "program": "The DFT code and UppASD 6.0.2", "known_error": "On insulators in our tests, it came within a quarter of the measured ordering temperature for 8 of 17, and was mostly too high."}, "notes": ["These values belong to the calculated collinear order, which may well not be the real one, and another order would have others.", "The couplings are from the energies of collinear orders, with the relaxed crystal held. 14 runs were made, in cells of up to 40 atoms. The k-meshes have 16 to 36 points.", "The Curie–Weiss temperature is much rougher than an ordering temperature, and can have the wrong sign where couplings compete.", "A coupling's neighbours are the number of such pairs that an atom of its first site has, on average.", "With the same couplings, quantum spins S would have mean-field and Curie–Weiss temperatures (S + 1)/S times as large as these classical ones.", "The remaining notes are on the crystal's structure and ground state.", "Without a U, the gap in r²SCAN+rVV10 of a compound with moments on an open d shell can be several times too narrow.", "r²SCAN+rVV10 can choose the wrong magnetic order, or give one to a crystal that really has none."], "caution": "The crystal's structure or ground state is in some doubt; see the notes after the results.", "structure": {"cell": {"a": 12.928, "b": 7.441, "c": 8.098, "beta": 121.69}, "sites": [["Cs", "2a", 0, 0, 0], ["Cs", "4i", 0.2332, 0, 0.7361], ["Ru", "2d", 0, 0.5, 0.5], ["Cl", "4i", 0.2964, 0, 0.2308], ["Cl", "8j", 0.0496, 0.2746, 0.346]], "relaxed_in": "r²SCAN+rVV10", "starting_structure": "a calculated one from the Alexandria database"}, "values": {"curie_temperature_K": 1.4, "mean_field_temperature_K": 1.8, "curie_weiss_temperature_K": 1.8, "model_keeps_the_order": true, "magnon_bandwidth_meV": 1.4, "spin_wave_stiffness_meV_Å2": 9.0, "exchange_stiffness_pJ_per_m": 0.01, "mean_spins_with_what_they_induce_μB": {"Ru": 1.0}, "chief_couplings": [{"pair": "Ru–Ru", "distance_Å": 7.44, "neighbours": 2, "J_meV": 0.06}, {"pair": "Ru–Ru", "distance_Å": 7.46, "neighbours": 4, "J_meV": 0.05}, {"pair": "Ru–Ru", "distance_Å": 8.1, "neighbours": 2, "J_meV": 0.01}, {"pair": "Ru–Ru", "distance_Å": 8.14, "neighbours": 4, "J_meV": 0.04}]}, "ground_state": {"method": "r²SCAN+rVV10", "program": "dft", "energy_above_hull_meV_per_atom": 52, "magnetic_order": "ferromagnetic", "kind_of_order_is_decided_in_this_method": false}, "notes_on_the_results": {"notes": ["They are fitted to E = −Σ J e·e over pairs of unit vectors, so a positive J favours parallel spins. There are 4 couplings, out to 8.1 Å, which take in those of longer bonds. The fit misses the energies by 0.00 meV per spin, where those energies span 0.33 meV per spin.", "All of one atom's couplings add up to: Ru +0.47 meV.", "In the model this order is stable against every small turn, so no spiral, canting or other order lies lower.", "The magnons are from linear spin-wave theory without anisotropy. Their stiffness is the geometric mean of three principal values that run from 6.5 to 11 meV Å².", "The remaining notes are on the crystal's structure and ground state.", "The magnetic order is undecided, since the lowest states are too close to rank with confidence. The spins lie 7.4 Å or more apart and hardly couple, so they would be paramagnetic at all but the lowest temperatures.", "The ground state leaves out spin–orbit coupling, which is strong on Ru, and can change or remove the moments, and with them the order and any gap."]}, "run_times": {"this_property": ["r²SCAN+rVV10 single point, 14 runs (spin-polarised): from 20 s (20 atoms, 36 k-points) to 43 s (40 atoms, 16 k-points) on 16 vCPUs (Intel Xeon), summing to 7.1 min.", "UppASD, classical Heisenberg Monte Carlo temperature scan with the model's ground state and spin waves (1 spin and 6 couplings per cell, supercells of some thousands of spins): 33 s on 16 vCPUs (AMD EPYC).", "Together these used 2.0 vCPU-hours."]}}